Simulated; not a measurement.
{"film": "hydrogenated amorphous silicon carbonitride (SiCN:H) with 21% H", "guest": "Zr", "charge": "0", "method": "Plane-wave PAW DFT in our DFT code, at Γ, in fixed periodic cells with one added atom of the guest. Many starts were proposed by a learned potential, and r²SCAN found every structure here, with a cutoff of 330 eV, coarse grids and a held total spin. Energies are single points at those structures, with a free spin and the program's search for lower electronic states, in r²SCAN, r²SCAN+rVV10 and PBEsol at 570 eV, and in HSE06 and DD-PBE0 at 510 eV. (The cutoffs are smooth, and the program's warnings quote their upper ends, 10% higher.) Another method may prefer another site, spin or path than r²SCAN's. DD-PBE0 is PBE0 with 1/ε∞ of exact exchange, here 0.23. A full shell with a wide gap was tested for a magnetic state only in r²SCAN. There is no spin–orbit coupling, and no thermal or zero-point term. A cell's highest filled and lowest empty Kohn–Sham levels are given where they lie at the guest, shifted for its images, which can put them outside the gap.", "cells": "The film is modelled by 5 periodic cells, with no surface, which were chosen from 12 for a low energy and a wide gap. Each was built from chosen groups, with no dangling bond, by Wooten, Winer and Weaire's bond switching on our own rough springs, at a chosen 2.35 g/cm³, so its chemistry is assumed, and a deposited film has more defects. The learned potential PET-MAD-S 1.6 then relaxed each, with or without a brief anneal, and kept whichever of 60 or more local disturbances lowered it, and r²SCAN+rVV10 relaxed it to zero stress. This record uses 2 of them. Once relaxed, the first has one twofold N.", "check_against_measurements": "This film and charge haven't been checked. In the method's main check, which it missed, singly charged ions' barriers in SiO₂ and As₂Se₃ were about a quarter too low. Six looser comparisons were from 56% too low to 31% too high, and four disputed or doubtful measurements were missed by factors of 2 to 9.", "known_errors": "Cells' barriers scatter by a median 21% of their mean. A missed chain leaves a barrier too high, and a missed site too low. Searched twice as hard from another seed, 11 barriers under 2.8 eV moved by a mean of 7% (37% at worst). Higher ones are usually too high: 11 moved by a mean of 12% (39% at worst), mostly downwards. The RPA, at r²SCAN's structures, differed from 113 full shells' barriers by a mean of 4%, and VASP's r²SCAN from 14 barriers by 1%. In cells four times as large, 9 barriers at charge +1 moved by a mean of 1.4%, and 3 other saddles weren't found again. Real films have rarer and deeper traps, and other defects, than a few small cells do.", "film_alone": {"atoms_in_a_cell": {"Si": 46, "N": 32, "C": 26, "H": 28}, "density_g_per_cm3": 2.51, "r²SCAN_permittivity_at_Γ_as_a_median_of_three_cells": {"static": 7.48, "optical": 4.29}, "gap_at_Γ_eV": {"r²SCAN": 3.16, "r²SCAN+rVV10": 3.14, "PBEsol": 2.68, "HSE06": 3.91, "DD-PBE0": 4.5}, "flaws_summed_over_these_cells": {"N with 2 bonds": 1, "C with 5 bonds": 1, "Si with 5 bonds": 1, "N with 4 bonds": 1}}, "definitions": "A cell's barrier is the highest top on the lowest chain of hops found that takes the guest from its lowest site to a site at least 10 Å away, and counts from the lowest site. The search, in r²SCAN, pulled the guest from the low sites in many directions, ran elastic bands between some of them, converged the saddles that mattered, and relaxed to both sides of each. The other methods were run only at the first site and r²SCAN's one or two highest tops, so they can miss their own highest. It's that atom's own barrier, with no field and no other defect. The charge is the whole cell's, and the barrier has no correction for its images. The film's strain energy is that of its atoms as they stand, with the guest taken away, over the untouched film. Its lasting change compares the last site with the first, each emptied and relaxed. Two of the film's atoms count as bonded up to 0.33 Å over their covalent radii's sum, unless both are Si, Ge, B or P and they share two or more N, O or C neighbours. A bond is listed as broken or made only if their distance also changes by over 0.5 Å, and a metal's contacts with metals, Si or Ge aren't listed.", "this_charge's_mean_energy_over_the_stablest_at_mid-gap_eV": {"r²SCAN": 0.0, "HSE06": 0.0}, "mean_barrier_eV": {"r²SCAN": 5.66, "r²SCAN+rVV10": 5.62, "PBEsol": 5.33, "HSE06": 5.81, "DD-PBE0": 5.8}, "methods_spread_percent_of_r²SCAN's": 8, "methods_agree_on_the_cells'_order": true, "rates": {"about": "log₁₀ of the rate a second of such a move, from each method's mean barrier, with an assumed prefactor of 10¹³ a second, no field, and the film and the charge unchanged. An error of 0.2 eV is 1.5 powers of ten at 400 °C.", "100 °C": {"r²SCAN": -63.4, "r²SCAN+rVV10": -62.9, "PBEsol": -59.0, "HSE06": -65.5, "DD-PBE0": -65.3, "r²SCAN's_slowest_and_fastest_cells": [-65.0, -61.8]}, "400 °C": {"r²SCAN": -29.4, "r²SCAN+rVV10": -29.1, "PBEsol": -26.9, "HSE06": -30.5, "DD-PBE0": -30.4, "r²SCAN's_slowest_and_fastest_cells": [-30.3, -28.5]}}, "by_cell": {"cell 1": {"search": "4 paths that a learned potential proposed, 597 pulls (255 of them drawing together atoms of the film that had lost a bond) and 16 bands met 323 sites and 41 converged saddles, in 28,806 force calls, of which the last 7,071 gained little or nothing.", "barrier_eV": {"r²SCAN": 5.54, "r²SCAN+rVV10": 5.49, "PBEsol": 5.05, "HSE06": 5.71, "DD-PBE0": 5.7}, "r²SCAN": {"lowest_site": {"film's_bonds_changed": {"broken": {"Si–N": 7, "Si–C": 5, "Si–H": 1, "C–H": 1}, "made": {"Si–N": 6, "Si–C": 3, "Si–Si": 2, "C–H": 1}}, "neighbours_Å": "H 1.81, N 2.09, N 2.32, N 2.40, C 2.46, N 2.57, H 2.65, C 3.02", "cell's_moment_μB": 0, "lowest_empty_level": {"over_the_film's_valence_edge_eV": 2.34, "share_on_the_guest": 0.51}, "film's_strain_energy_eV": 3.64, "atoms_within_3.6_Å_of_the_guest_xyz": "H 1.02 1.09 -1.03; N 1.76 -1.11 -0.19; N -0.94 -1.91 -0.92; N -1.56 0.55 -1.73; C -0.77 2.32 0.25; H 2.51 -0.42 -0.07; N -1.13 -0.33 2.28; H 1.68 -0.29 2.02; Si -2.39 -0.91 -1.23; Si -2.28 1.61 -0.51; H -1.13 0.85 -2.60; C -3.01 -0.02 0.24; H 2.09 0.33 -2.36; C 1.21 -0.41 3.00; Si -0.63 -3.22 0.31; Si -0.14 -1.74 2.84; Si 2.29 -2.02 -1.59; Si 0.23 3.31 -0.94; H 1.52 -2.76 1.44; Si -2.85 -0.15 2.09; Si -0.23 0.66 3.49; C 0.53 -3.07 1.77"}, "highest_top": {"distance_from_the_lowest_site_Å": 0.9, "film's_bonds_changed_since_then": {"broken": {"Si–N": 2, "C–H": 1}, "made": {"Si–N": 1, "Si–H": 1, "C–H": 1}}, "neighbours_Å": "N 1.98, N 2.23, H 2.30, N 2.30, C 2.64, C 2.73, C 2.74, N 2.91", "cell's_moment_μB": 0, "lowest_empty_level": {"over_the_film's_valence_edge_eV": 1.26, "share_on_the_guest": 0.48}, "film's_strain_energy_eV": 6.78, "atoms_within_3.6_Å_of_the_guest_xyz": "N -0.91 0.41 1.71; N -0.75 -1.39 -1.58; H 0.37 2.26 -0.21; N 2.14 -0.52 -0.67; C 0.80 -2.35 0.89; Si 2.24 -1.18 1.01; C 1.80 0.39 2.02; C -2.66 0.57 -0.35; Si -0.53 -2.70 -0.39; H 2.73 0.32 -0.73; Si -2.11 -0.29 -1.89; N -1.26 1.15 -2.36; Si 0.12 1.18 2.80; Si -2.59 0.49 1.56; C -0.42 3.02 -0.40; Si -1.96 2.16 -1.14; H 1.53 -2.81 0.20; H 2.53 1.19 1.79"}, "hops": [{"top_eV": 1.49, "neighbours_at_the_top_Å": "H 2.03, N 2.10, N 2.31, N 2.42, N 2.43, C 2.68", "next_site_eV": 0.97, "neighbours_there_Å": "N 2.02, N 2.04, H 2.28, N 2.36, Si 2.58, C 2.79", "guest_moves_Å": 0.6, "film's_largest_move_Å": 1.8, "lesser_sites_passed": 1}, {"top_eV": 5.54, "neighbours_at_the_top_Å": "N 1.98, N 2.23, H 2.30, N 2.30, C 2.64, C 2.73, C 2.74, N 2.91", "next_site_eV": 2.12, "neighbours_there_Å": "N 1.98, N 2.04, C 2.16, N 2.31, C 2.41, N 2.59", "guest_moves_Å": 3.4, "film's_largest_move_Å": 3.1, "lesser_sites_passed": 6}, {"top_eV": 3.51, "neighbours_at_the_top_Å": "N 1.99, N 2.09, H 2.11, C 2.25, N 2.69, N 2.70, N 2.74, Si 2.80, N 2.82, N 2.92", "next_site_eV": 1.09, "neighbours_there_Å": "N 2.01, N 2.13, N 2.22, N 2.23, C 2.29, N 2.55", "guest_moves_Å": 1.9, "film's_largest_move_Å": 1.3, "lesser_sites_passed": 2}, {"top_eV": 5.5, "neighbours_at_the_top_Å": "N 1.98, N 1.99, N 2.01, N 2.42, C 3.02", "next_site_eV": 3.19, "neighbours_there_Å": "N 2.00, N 2.02, N 2.21, N 2.41, N 2.52, N 2.63", "guest_moves_Å": 2.8, "film's_largest_move_Å": 1.2}, {"top_eV": 4.43, "neighbours_at_the_top_Å": "N 1.91, N 2.00, N 2.30, N 2.50, N 3.02", "next_site_eV": 2.57, "neighbours_there_Å": "N 2.05, N 2.14, N 2.20, N 2.30, Si 2.45", "guest_moves_Å": 2.3, "film's_largest_move_Å": 1.6, "lesser_sites_passed": 1}, {"top_eV": 4.64, "neighbours_at_the_top_Å": "N 2.07, N 2.21, H 2.26, H 2.38, Si 2.46, H 2.61, C 2.75, N 2.93", "next_site_eV": 2.98, "neighbours_there_Å": "N 2.10, N 2.14, N 2.28, Si 2.42", "guest_moves_Å": 2.2, "film's_largest_move_Å": 3.8, "lesser_sites_passed": 2}], "film's_bonds_changed_at_the_end": {"broken": {"Si–N": 3, "Si–C": 1, "N–H": 1}, "made": {"Si–N": 1, "Si–C": 1, "N–H": 1, "C–H": 1}}, "lasting_change_in_the_film_eV": 0.44}}, "cell 2": {"search": "7 paths that a learned potential proposed, 308 pulls (120 of them drawing together atoms of the film that had lost a bond) and 9 bands met 224 sites and 49 converged saddles, in 17,672 force calls, of which the last 7,864 gained little or nothing.", "barrier_eV": {"r²SCAN": 5.78, "r²SCAN+rVV10": 5.74, "PBEsol": 5.6, "HSE06": 5.91, "DD-PBE0": 5.9}, "r²SCAN": {"lowest_site": {"film's_bonds_changed": {"broken": {"Si–N": 3, "Si–C": 1, "N–H": 1, "C–H": 1}, "made": {"Si–H": 2, "Si–N": 1}}, "neighbours_Å": "N 2.17, N 2.18, C 2.30, C 2.34, H 2.38, C 2.98", "guest's_Bader_charge_e": 2.3, "cell's_moment_μB": 0, "lowest_empty_level": {"over_the_film's_valence_edge_eV": 2.58, "share_on_the_guest": 0.56}, "film's_strain_energy_eV": 8.03, "atoms_within_3.6_Å_of_the_guest_xyz": "N 1.61 -0.55 -1.36; N 0.45 -1.72 1.26; C 0.34 1.99 1.10; C -1.90 -0.23 -1.34; H -1.11 1.97 -0.75; H 1.25 1.84 1.67; H -1.74 0.39 -2.23; C -2.41 0.89 1.50; H -2.13 -1.24 -1.68; Si 2.26 1.05 -1.66; H 2.36 1.88 -0.46; Si -3.18 0.25 -0.08; N 0.85 1.92 -2.41; Si -1.23 2.21 2.07; Si 1.54 -2.94 0.55; Si -0.44 2.86 -1.72; Si 0.19 -1.56 3.02; H -0.08 -3.23 -1.28; Si 1.85 -2.14 -2.17"}, "highest_top": {"distance_from_the_lowest_site_Å": 5.6, "film's_bonds_changed_since_then": {"broken": {"Si–H": 1, "C–H": 1}, "made": {"Si–N": 1, "Si–C": 1, "C–H": 1}}, "neighbours_Å": "H 1.81, N 2.14, H 2.19, N 2.24", "guest's_Bader_charge_e": 1.98, "cell's_moment_μB": 0.0, "guest's_Hirshfeld_moment_μB": 0.65, "highest_filled_level": {"over_the_film's_valence_edge_eV": 0.69, "share_on_the_guest": 0.53}, "film's_strain_energy_eV": 9.15, "atoms_within_3.6_Å_of_the_guest_xyz": "H 1.52 0.59 0.78; N -1.71 -0.70 1.08; H 1.61 -1.45 -0.30; N -0.57 0.66 -2.06; H 0.02 0.13 -2.72; Si -2.79 0.85 0.73; H 1.02 2.74 1.00; N -1.91 2.37 0.68; Si -2.31 -0.23 -2.20; H -0.12 1.39 2.97; N 0.31 -1.49 2.99; Si -1.45 -1.21 2.84; Si -2.58 -2.29 0.11; C -3.28 0.77 -1.02; H 2.12 0.52 -2.80; C -2.35 -2.06 -1.76"}, "hops": [{"top_eV": 5.62, "top_is": "the highest point of a pull or a band, as no saddle converged", "neighbours_at_the_top_Å": "H 2.05, H 2.09, C 2.10, N 2.27, C 2.49, N 2.88", "next_site_eV": 0.34, "neighbours_there_Å": "N 2.07, H 2.23, N 2.23, H 2.24, H 2.31, Si 2.60, H 2.63, N 2.77, C 2.80", "guest_moves_Å": 1.7, "film's_largest_move_Å": 2.0}, {"top_eV": 2.22, "neighbours_at_the_top_Å": "H 1.94, H 2.06, N 2.10, N 2.10, H 2.33", "next_site_eV": 0.26, "neighbours_there_Å": "H 1.86, N 2.09, N 2.15, C 2.32, H 2.58", "guest_moves_Å": 2.4, "film's_largest_move_Å": 2.5}, {"top_eV": 4.75, "top_is": "the highest point of a pull or a band, as no saddle converged", "neighbours_at_the_top_Å": "H 1.84, H 2.07, C 2.22, N 2.27, N 2.33, N 2.81", "next_site_eV": 2.9, "neighbours_there_Å": "H 1.85, H 2.08, N 2.21, N 2.37, N 2.43, C 2.46, C 2.69", "guest_moves_Å": 4.1, "film's_largest_move_Å": 1.9, "lesser_sites_passed": 2}, {"top_eV": 5.78, "neighbours_at_the_top_Å": "H 1.81, N 2.14, H 2.19, N 2.24", "next_site_eV": 3.49, "neighbours_there_Å": "H 1.85, N 2.01, H 2.09, N 2.33, N 2.54, C 2.56, N 2.61, Si 2.75", "guest_moves_Å": 5.5, "film's_largest_move_Å": 2.4, "lesser_sites_passed": 3}, {"top_eV": 4.15, "neighbours_at_the_top_Å": "H 1.83, N 2.04, H 2.25, N 2.36, N 2.45, C 2.58, N 2.72, N 2.77", "next_site_eV": 2.91, "neighbours_there_Å": "H 1.85, N 2.09, N 2.17, N 2.33, N 2.37, C 2.54, N 2.90", "guest_moves_Å": 0.4, "film's_largest_move_Å": 2.2}, {"top_eV": 5.3, "neighbours_at_the_top_Å": "H 1.82, N 1.94, N 2.05, N 2.17, N 2.38", "next_site_eV": 1.91, "neighbours_there_Å": "N 2.13, N 2.26, C 2.34, N 2.43, C 2.43, C 2.52", "guest_moves_Å": 4.0, "film's_largest_move_Å": 2.7, "lesser_sites_passed": 3}], "film's_bonds_changed_at_the_end": {"broken": {"Si–C": 4, "Si–H": 2, "Si–N": 5, "N–H": 1, "C–H": 1}, "made": {"Si–N": 4, "Si–H": 2, "Si–C": 3, "N–H": 1, "C–H": 1}}, "lasting_change_in_the_film_eV": 3.31}}}, "doubts": ["Some of these results are doubtful; see the notes after them."], "notes_on_the_results": {"doubts": ["At the lowest site in cell 1, the guest binds to or undoes a flaw of the cell's own (C with 5 bonds, N with 2 bonds), which may hold some of the charge, and may be rarer in a real film.", "At the highest top in cell 2, in r²SCAN, r²SCAN+rVV10, HSE06 and DD-PBE0, a hole lies in the film, or in a new bond between its anions.", "At the highest top in cell 2, the state in r²SCAN, r²SCAN+rVV10, PBEsol, HSE06 and DD-PBE0 has opposite spins on different atoms, but the structure was found without spin.", "At the highest top in cell 2, the program questions the state or energy in PBEsol (changed_orbitals).", "At the lowest site in cell 2, the guest binds to or undoes a flaw of the cell's own (N with 4 bonds, Si with 5 bonds), which may hold some of the charge, and may be rarer in a real film.", "In cell 2 the guest leaves the film damaged, so a lower way probably exists, which may be a collective one."]}, "run_times": ["further relaxations at one charge, in r²SCAN at the searches' cutoff, in our DFT code, 2 runs (133 atoms): 71 to 86 s each on one H100.", "a stretch of the search for hops, in r²SCAN at the searches' cutoff, in our DFT code, 5 runs (133 atoms): 381 to 2,048 s each on one H100.", "searches for saddles and their ends with a learned potential, and not DFT, 4 runs (133 atoms): 310 to 765 s each on one shared H100.", "saddles from proposed paths, in r²SCAN at the searches' cutoff, in our DFT code, 2 runs (133 atoms): 188 to 222 s each on one H100.", "bands that could complete a lower chain, in r²SCAN at the searches' cutoff, in our DFT code (133 atoms): 59 s on one H100.", "single points in r²SCAN, with the search for lower states, in our DFT code, 8 runs (132 to 133 atoms): 236 to 1,029 s each on 8 vCPUs (AMD EPYC 9755).", "single points in r²SCAN, then r²SCAN+rVV10, then PBEsol, with the search for lower states, in our DFT code, 6 runs (133 atoms): 163 to 724 s each on 8 vCPUs (AMD EPYC 9755).", "single points in HSE06, then DD-PBE0, with the search for lower states, in our DFT code, 6 runs (133 atoms): 30 to 45 s each on one H100.", "relaxations of the film with the guest taken out, in r²SCAN at the searches' cutoff, in our DFT code, 2 runs (132 atoms): 280 to 385 s each on 4 vCPUs (AMD EPYC 9755)."]}